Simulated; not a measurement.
{"formula": "Cu3VSe4", "space_group": "P-43m", "property": "lattice thermal conductivity", "of": {"temperature_K": 600}, "method": {"name": "the phonons' Boltzmann equation with three-phonon, four-phonon and isotope scattering, and wave-like tunnelling between branches, on forces from r²SCAN", "program": "The DFT code, phono3py 4.13 and FourPhonon 1.3, with our own scripts for the force constants", "known_error": "In our test of r²SCAN near 300 K on 44 crystals that are bonded in three dimensions, it lay typically 13% above single crystals' measured values and 50% above polycrystals', and one in ten was off by a factor of 2."}, "notes": ["The crystal is taken as perfectly ordered, and any mixing of its elements on one kind of site, as in a solid solution, would usually lower the conductivity, and greatly if their masses differ widely.", "The conductivity is a mean over directions, for the perfect lattice as it is at 0 K, whether or not that survives to this temperature.", "The force constants were fitted to the forces in 78 randomly displaced supercells, with Born charges found by perturbation theory with r²SCAN.", "The strongest bonds set the cubic forces' share, which says little of a loosely held atom.", "The carriers' medians are weighted by the heat that each mode carries, and that of the free path needn't be the product of the other two. These medians follow whichever modes still carry the heat, so more scattering can raise them.", "Branches are counted from the lowest at each wavevector.", "The phonons' mesh has 1,331 wavevectors, and a listed mode's share of the heat is that of all its equivalent wavevectors together. The modes nearest Γ also stand for the longer waves that the mesh misses, so their shares, and those of the lowest frequencies, depend on the mesh. The four-phonon rates are sampled at random, so the lifetime and share of a mode that is scattered mostly that way can be far off.", "Tunnelling between branches is in the conductivity, and is left out of the shares of the heat and of the medians.", "The grains' walls are taken to scatter every phonon.", "Wavevectors q are in the reciprocal axes of the conventional cell.", "The remaining notes are on the crystal's structure and ground state.", "r²SCAN puts Cu's and Ag's filled d levels too high, so such a compound's gap is typically 0.6 to 1.1 eV too narrow, and can close."], "caution": "Some of these results are doubtful; see the notes after them.", "structure": {"cell": {"a": 5.582}, "sites": [["Cu", "3c", 0, 0.5, 0.5], ["V", "1b", 0.5, 0.5, 0.5], ["Se", "4e", 0.2573, 0.2573, 0.2573]], "relaxed_in": "r²SCAN", "starting_structure": "a calculated one from the Materials Project"}, "values": {"conductivity_W_per_m_K": 3.1, "isotopically_pure_conductivity_W_per_m_K": 3.2, "conductivity_in_100_nm_grains_W_per_m_K": 2.0, "frequency_below_which_heat_is_carried_in_100_nm_grains_cm-1": {"50%": 45, "90%": 78}, "percent_of_heat_by_the_lowest_three_branches_in_100_nm_grains": 86, "lattice_thermal_diffusivity_mm2_per_s": 1.7, "isochoric_heat_capacity_MJ_per_m3_K": 1.87, "heat_carriers": {"median_free_path_nm": 54, "median_speed_km_per_s": 1.8, "median_lifetime_ps": 24, "percent_of_heat_capacity_that_carries_half_the_heat": 0.84}, "frequency_below_which_heat_is_carried_cm-1": {"50%": 41, "90%": 67}, "percent_of_heat_by_frequency_cm-1": {"0 to 20": 10, "20 to 30": 29, "30 to 40": 9, "40 to 50": 20, "50 to 60": 16, "60 to 70": 7, "70 to 80": 3, "80 to 90": 2, "over 90": 3}, "percent_of_heat_by_branch": {"1": 25, "2": 29, "3": 36, "4": 3, "5": 2, "6": 1, "7 to 24": 3}, "modes_that_carry_the_most_heat": [{"branch": 3, "at": "q = (1/11, 0, 0)", "equivalent_wavevectors": 6, "frequency_cm-1": 21, "speed_km_per_s": 3.7, "lifetime_ps": 89, "percent_of_heat": 8.0}, {"branch": 3, "at": "q = (2/11, 1/11, 0)", "equivalent_wavevectors": 24, "frequency_cm-1": 42, "speed_km_per_s": 3.1, "lifetime_ps": 27, "percent_of_heat": 4.7}, {"branch": 2, "at": "q = (1/11, 1/11, 0)", "equivalent_wavevectors": 12, "frequency_cm-1": 18, "speed_km_per_s": 2.3, "lifetime_ps": 71, "percent_of_heat": 4.0}, {"branch": 1, "at": "q = (2/11, 1/11, 0)", "equivalent_wavevectors": 24, "frequency_cm-1": 23, "speed_km_per_s": 1.8, "lifetime_ps": 66, "percent_of_heat": 3.8}, {"branch": 3, "at": "q = (1/11, 1/11, 0)", "equivalent_wavevectors": 12, "frequency_cm-1": 27, "speed_km_per_s": 3.3, "lifetime_ps": 28, "percent_of_heat": 3.5}, {"branch": 1, "at": "q = (1/11, 1/11, 0)", "equivalent_wavevectors": 12, "frequency_cm-1": 15, "speed_km_per_s": 1.9, "lifetime_ps": 75, "percent_of_heat": 3.2}, {"branch": 3, "at": "q = (2/11, 2/11, 1/11)", "equivalent_wavevectors": 24, "frequency_cm-1": 53, "speed_km_per_s": 2.6, "lifetime_ps": 25, "percent_of_heat": 2.8}, {"branch": 3, "at": "q = (2/11, 1/11, 1/11)", "equivalent_wavevectors": 24, "frequency_cm-1": 45, "speed_km_per_s": 3.0, "lifetime_ps": 18, "percent_of_heat": 2.7}], "heat_capacity_weighted_anharmonic_linewidth_percent_of_frequency": 3.7, "that_linewidth_without_four_phonon_scattering_percent": 1.5, "cubic_forces_at_classical_thermal_displacements_percent_of_harmonic": 27, "four_phonon_percent_of_heat_carrying_phonons_scattering": 21, "tunnelling_percent_of_conductivity": 3}, "measured": ["The measured thermal conductivity of the lattice is 7.07 W/(m K), at 323 K, by laser flash, on a polycrystal (Caro-Campos et al., Chemistry of Materials, 2024).", "Defects scatter too, so a real sample's value tends to lie below a perfect crystal's."], "ground_state": {"method": "r²SCAN", "program": "dft", "energy_above_hull_meV_per_atom": 0, "magnetic_order": "none"}, "notes_on_the_results": {"notes": ["The conductivity would be 31% higher without four-phonon scattering, and 1% lower in the relaxation-time approximation.", "Our own correction for the longest sound waves, which phono3py's mesh samples poorly, gives 11% of the conductivity.", "Tunnelling isn't calculated again for the mean values without four-phonon scattering, with one isotope of each element and in grains, but is held at 0.09 W/(m K).", "By the fitted force constants, the lowest optical mode at Γ is 76 cm⁻¹, with 58% of its kinetic energy on Cu and 42% on Se; and the lowest mode of the waves that double the cell, at X, is 39 cm⁻¹, moving the atoms mostly across the wavevector, with 56% of its kinetic energy on Se and 37% on Cu. Under 40 cm⁻¹ the fit can be off by tens of cm⁻¹, and can hide a weak instability.", "A separate calculation of its harmonic spectrum, by frozen waves, found no imaginary mode at its own wavevectors."]}, "run_times": {"this_property": ["Drawing of randomly displaced supercells: 2 s on 4 vCPUs (AMD EPYC).", "r²SCAN single point, 30 runs: from 12 s (40 atoms, 2×2×2 k-mesh) to 32 s (40 atoms, 18 k-points) on 16 vCPUs (AMD EPYC), summing to 8.5 min.", "r²SCAN single point, 52 runs: from 18 s (24 atoms, 2×2×2 k-mesh) to 51 s (32 atoms, 12 k-points) on 4 vCPUs (AMD EPYC), summing to 27 min.", "r²SCAN DFPT permittivity and Born charges with their ground state (8 atoms, 128 k-points, further k-points of its own for the field's response): 27 s on 4 vCPUs (AMD EPYC).", "phono3py and FourPhonon, phonon Boltzmann transport with three-phonon scattering and randomly sampled four-phonon processes, after a fit of force constants to given forces (8 atoms, 1,331 three-phonon q-points): 57 s on 16 vCPUs (AMD EPYC).", "Together these used 4.4 vCPU-hours."]}}